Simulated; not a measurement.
{"material": "amorphous Co₄₅B₃₅Fe₂₀", "nominal_atomic_percent": {"B": 35.0, "Co": 45.0, "Fe": 20.0}, "how_its_cells_were_made": "The learned potential PET-OMat-S 1.0 cooled 4 melts of about 100 atoms (starting temperature 2500 to 2800 K) at 70 to 77 K/ps, with its pressure corrected to DFT's, to 45% of their starting temperature, and then to 300 K in a few ps. VASP, in r²SCAN at one k-point, with collinear spin from a ferromagnetic start, then relaxed each glass's atoms and volume at 0 K. So fast a quench leaves more disorder than a real glass has, and the composition may really crystallise or unmix.", "cell": "Number 4 of 4. One cell's values scatter about the glass's.", "atoms_in_the_cell": {"B": 35, "Co": 45, "Fe": 20}, "structure": {"method": "A learned potential's quench, relaxed in r²SCAN by VASP.", "cubic_cell_side_angstrom": 9.669, "positions_angstrom": {"B": [[6.43, 2.98, 0.27], [2.46, 4.75, 3.01], [6.07, 2.3, 1.88], [6.08, 0.33, 1.58], [0.4, 5.62, 6.8], [4.39, 7.74, 4.3], [1.15, 4.29, 7.88], [3.53, 7.74, 1.05], [1.57, 7.05, 6.74], [8.59, 6.39, 3.95], [0.09, 3.14, 1.53], [1.28, 1.62, 5.72], [8.59, 3.39, 4.75], [4.16, 5.04, 7.46], [2.67, 0.47, 6.01], [8.52, 2.48, 8.74], [3.55, 4.75, 1.6], [9.55, 9.26, 8.27], [7.61, 6.99, 5.57], [2.48, 1.55, 2.72], [5.12, 1.93, 4.68], [7.52, 9.11, 2.14], [6.2, 1.58, 7.69], [9.52, 0.99, 9.39], [3.49, 2.23, 8.94], [4.5, 9.25, 1.25], [5.13, 4.85, 4.35], [2.16, 3.62, 5.21], [3.15, 5.03, 4.55], [7.97, 8.25, 8.63], [5.91, 6.63, 1.77], [5.77, 2.58, 6.32], [7.93, 4.77, 3.6], [9.57, 9.02, 4.72], [0.29, 7.01, 0.85]], "Co": [[6.48, 6.23, 4.05], [9.5, 5.18, 2.25], [4.48, 6.08, 0.51], [4.5, 1.18, 2.64], [4.36, 9.66, 4.81], [9.05, 0.46, 2.98], [9.63, 7.16, 5.48], [7.76, 1.41, 1.0], [7.78, 8.43, 4.17], [1.56, 0.2, 4.1], [4.53, 3.21, 0.84], [0.82, 1.15, 1.48], [6.55, 0.77, 5.81], [3.04, 1.04, 0.78], [7.71, 0.64, 8.44], [6.53, 3.39, 4.58], [5.08, 3.24, 8.11], [0.39, 3.52, 6.12], [3.4, 8.29, 6.68], [1.66, 8.57, 0.58], [4.35, 6.23, 5.6], [8.2, 2.95, 2.8], [0.07, 1.42, 7.37], [8.32, 5.13, 5.64], [7.72, 2.82, 6.82], [6.36, 8.22, 0.4], [2.37, 5.18, 6.53], [4.18, 3.57, 3.21], [2.44, 2.69, 7.2], [0.19, 7.29, 8.28], [8.2, 3.86, 0.51], [5.39, 1.11, 9.5], [0.93, 2.76, 9.25], [8.27, 8.83, 6.6], [7.77, 7.08, 2.18], [5.65, 8.41, 2.86], [7.38, 6.69, 7.55], [5.9, 8.03, 5.66], [2.94, 4.38, 9.03], [4.23, 6.18, 3.01], [4.28, 1.11, 7.07], [3.14, 8.64, 2.78], [8.18, 6.31, 0.13], [6.27, 4.6, 2.1], [5.08, 6.79, 7.89]], "Fe": [[5.97, 9.0, 7.69], [0.89, 5.24, 4.35], [2.1, 3.32, 1.62], [6.28, 5.01, 9.14], [6.74, 1.03, 3.5], [4.22, 3.66, 5.75], [2.56, 6.8, 8.7], [0.71, 5.11, 0.08], [8.85, 1.32, 5.12], [0.87, 2.73, 3.62], [3.97, 8.75, 8.96], [2.09, 0.48, 8.34], [2.29, 7.28, 4.63], [2.11, 6.36, 1.72], [1.04, 9.06, 6.43], [8.95, 8.83, 0.66], [3.06, 1.94, 4.65], [0.48, 7.82, 2.93], [8.7, 4.62, 8.03], [6.16, 4.97, 6.54]]}}, "density": {"method": "The volume that VASP's r²SCAN gave after the learned potential's quench.", "known_error": "Against 31 measured amorphous metals it was 3% high on average, and its root-mean-square error in a change was 9%.", "g_per_cm3": 7.62}}